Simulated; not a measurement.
{"series": "A molecule breaks one of a surface atom's bonds (the etchant: HX; the proton's relay: none; the surface: Si₀.₅Ge₀.₅(100)-(2×1), with one X on each dimer atom; the site: atom 52, (*Ge)₂GeX₂; the bond: to *Ge (a back bond); the atom's end groups: X₂; the atom's bonds to the solid: 2; the earlier steps: 1 × X₂)", "what_changes": "the halogen X", "about": "These values are gathered from the members' own records, and the series may have further members that aren't given here. A pair of members is compared in the methods that have both. The methods disagree on it if two put it in opposite orders, each by more than any stated margin, and it's otherwise too close to tell if one is within that margin. Signs are counted likewise. A percentage is null where the mean size is within the margin. Agreement between methods doesn't show that they're right.", "quantities": [{"quantity": "the barrier from the lowest earlier minimum on the surface to the saddle, in eV", "methods_and_checks": ["Plane-wave PAW DFT on slabs in the DFT code, with no zero-point terms. A learned potential proposed the structures, r²SCAN+rVV10 converged them, and any other method is a single point on those. Where 17 saddles from the same search were set against experiments, mostly for small molecules on silicon and metals, r²SCAN+rVV10's energy from the gas was off by 0.38 eV on average (70% of their mean size), and too low in 16. Against seven measured activation energies of eliminations from silanes, halodisilanes and germanes in the gas, r²SCAN+rVV10 with zero-point terms was off by 0.18 eV on average (8%), and missed our mark on the changes between like reactions (0.28 eV off, or about 100% of their mean size). On those molecules ωB97M-V (7%) and CCSD(T) (5%) met our marks. The highest step of one atom's removal didn't predict the measured activation energies of eight whole etches of Si and SiO₂, and missed our mark. Three of those, all by halogens or their atoms, had a stage for which no path to a stable product was found, and the other five were off by 0.8 eV on average (about 80%). RPBE has no dispersion term, so can put a state that dispersion binds, as it does a large adsorbed molecule, far too high. The methods' agreement is therefore also counted without it. A value “on a cluster” is a hybrid's on the slab, corrected to the named method on a cluster that is cut from it, and so isn't independent of that hybrid's."], "members": [{"member": "F", "note": "Its own record lists a doubt.", "r²SCAN+rVV10": 1.85, "CCSD(T) on a cluster": 2.23, "HSE06-D3(BJ)": 1.98, "rev-vdW-DF2": 1.76, "RPBE": 1.63, "ωB97M-V": 2.12}, {"member": "Cl", "note": "Its own record lists a doubt. Its layer is crowded, and the value includes that strain or its relief.", "r²SCAN+rVV10": 1.23, "CCSD(T) on a cluster": 1.56, "HSE06-D3(BJ)": 1.32, "rev-vdW-DF2": 1.06, "RPBE": 1.35, "ωB97M-V on a cluster": 1.41}], "agreement": {"margin": 0.03, "all methods but CCSD(T) on a cluster and RPBE and ωB97M-V on a cluster": {"on_each_member's_sign": {"agree": 2, "disagree": 0}, "on_each_pair's_order": {"agree": 1, "disagree": 0}}, "all methods": {"on_each_member's_sign": {"agree": 2, "disagree": 0}, "on_each_pair's_order": {"agree": 1, "disagree": 0}}, "HSE06-D3(BJ) against r²SCAN+rVV10": {"on_each_member's_sign": {"agree": 2, "disagree": 0}, "on_each_pair's_order": {"agree": 1, "disagree": 0}, "mean_difference": 0.11, "mean_absolute_difference_as_percent_of_the_mean_size": 7.1, "mean_absolute_difference_in_changes_between_members_as_percent_of_their_mean_size": 6.5}, "rev-vdW-DF2 against r²SCAN+rVV10": {"on_each_member's_sign": {"agree": 2, "disagree": 0}, "on_each_pair's_order": {"agree": 1, "disagree": 0}, "mean_difference": -0.13, "mean_absolute_difference_as_percent_of_the_mean_size": 8.4, "mean_absolute_difference_in_changes_between_members_as_percent_of_their_mean_size": 12.9}, "CCSD(T) on a cluster against r²SCAN+rVV10": {"on_each_member's_sign": {"agree": 2, "disagree": 0}, "on_each_pair's_order": {"agree": 1, "disagree": 0}, "mean_difference": 0.355, "mean_absolute_difference_as_percent_of_the_mean_size": 23.1, "mean_absolute_difference_in_changes_between_members_as_percent_of_their_mean_size": 8.1}, "RPBE against r²SCAN+rVV10": {"on_each_member's_sign": {"agree": 2, "disagree": 0}, "on_each_pair's_order": {"agree": 1, "disagree": 0}, "mean_difference": -0.05, "mean_absolute_difference_as_percent_of_the_mean_size": 11.0, "mean_absolute_difference_in_changes_between_members_as_percent_of_their_mean_size": 54.8}}}, {"quantity": "the largest rise on the whole way from the reactants to the products, any desorption included, in eV", "methods_and_checks": ["Plane-wave PAW DFT on slabs in the DFT code, with no zero-point terms. A learned potential proposed the structures, r²SCAN+rVV10 converged them, and any other method is a single point on those. Where 17 saddles from the same search were set against experiments, mostly for small molecules on silicon and metals, r²SCAN+rVV10's energy from the gas was off by 0.38 eV on average (70% of their mean size), and too low in 16. Against seven measured activation energies of eliminations from silanes, halodisilanes and germanes in the gas, r²SCAN+rVV10 with zero-point terms was off by 0.18 eV on average (8%), and missed our mark on the changes between like reactions (0.28 eV off, or about 100% of their mean size). On those molecules ωB97M-V (7%) and CCSD(T) (5%) met our marks. The highest step of one atom's removal didn't predict the measured activation energies of eight whole etches of Si and SiO₂, and missed our mark. Three of those, all by halogens or their atoms, had a stage for which no path to a stable product was found, and the other five were off by 0.8 eV on average (about 80%). RPBE has no dispersion term, so can put a state that dispersion binds, as it does a large adsorbed molecule, far too high. The methods' agreement is therefore also counted without it. A value “on a cluster” is a hybrid's on the slab, corrected to the named method on a cluster that is cut from it, and so isn't independent of that hybrid's."], "members": [{"member": "F", "note": "Its own record lists a doubt.", "r²SCAN+rVV10": 1.85, "CCSD(T) on a cluster": 2.23, "HSE06-D3(BJ)": 1.98, "rev-vdW-DF2": 1.76, "RPBE": 1.63, "ωB97M-V": 2.12}, {"member": "Cl", "note": "Its own record lists a doubt. Its layer is crowded, and the value includes that strain or its relief.", "r²SCAN+rVV10": 1.23, "CCSD(T) on a cluster": 1.56, "HSE06-D3(BJ)": 1.32, "rev-vdW-DF2": 1.06, "RPBE": 1.35, "ωB97M-V on a cluster": 1.41}], "agreement": {"margin": 0.03, "all methods but CCSD(T) on a cluster and RPBE and ωB97M-V on a cluster": {"on_each_member's_sign": {"agree": 2, "disagree": 0}, "on_each_pair's_order": {"agree": 1, "disagree": 0}}, "all methods": {"on_each_member's_sign": {"agree": 2, "disagree": 0}, "on_each_pair's_order": {"agree": 1, "disagree": 0}}, "HSE06-D3(BJ) against r²SCAN+rVV10": {"on_each_member's_sign": {"agree": 2, "disagree": 0}, "on_each_pair's_order": {"agree": 1, "disagree": 0}, "mean_difference": 0.11, "mean_absolute_difference_as_percent_of_the_mean_size": 7.1, "mean_absolute_difference_in_changes_between_members_as_percent_of_their_mean_size": 6.5}, "rev-vdW-DF2 against r²SCAN+rVV10": {"on_each_member's_sign": {"agree": 2, "disagree": 0}, "on_each_pair's_order": {"agree": 1, "disagree": 0}, "mean_difference": -0.13, "mean_absolute_difference_as_percent_of_the_mean_size": 8.4, "mean_absolute_difference_in_changes_between_members_as_percent_of_their_mean_size": 12.9}, "CCSD(T) on a cluster against r²SCAN+rVV10": {"on_each_member's_sign": {"agree": 2, "disagree": 0}, "on_each_pair's_order": {"agree": 1, "disagree": 0}, "mean_difference": 0.355, "mean_absolute_difference_as_percent_of_the_mean_size": 23.1, "mean_absolute_difference_in_changes_between_members_as_percent_of_their_mean_size": 8.1}, "RPBE against r²SCAN+rVV10": {"on_each_member's_sign": {"agree": 2, "disagree": 0}, "on_each_pair's_order": {"agree": 1, "disagree": 0}, "mean_difference": -0.05, "mean_absolute_difference_as_percent_of_the_mean_size": 11.0, "mean_absolute_difference_in_changes_between_members_as_percent_of_their_mean_size": 54.8}}}, {"quantity": "the saddle's energy from the gas, in eV", "methods_and_checks": ["Plane-wave PAW DFT on slabs in the DFT code, with no zero-point terms. A learned potential proposed the structures, r²SCAN+rVV10 converged them, and any other method is a single point on those. Where 17 saddles from the same search were set against experiments, mostly for small molecules on silicon and metals, r²SCAN+rVV10's energy from the gas was off by 0.38 eV on average (70% of their mean size), and too low in 16. Against seven measured activation energies of eliminations from silanes, halodisilanes and germanes in the gas, r²SCAN+rVV10 with zero-point terms was off by 0.18 eV on average (8%), and missed our mark on the changes between like reactions (0.28 eV off, or about 100% of their mean size). On those molecules ωB97M-V (7%) and CCSD(T) (5%) met our marks. The highest step of one atom's removal didn't predict the measured activation energies of eight whole etches of Si and SiO₂, and missed our mark. Three of those, all by halogens or their atoms, had a stage for which no path to a stable product was found, and the other five were off by 0.8 eV on average (about 80%). RPBE has no dispersion term, so can put a state that dispersion binds, as it does a large adsorbed molecule, far too high. The methods' agreement is therefore also counted without it. A value “on a cluster” is a hybrid's on the slab, corrected to the named method on a cluster that is cut from it, and so isn't independent of that hybrid's."], "members": [{"member": "F", "note": "Its own record lists a doubt.", "r²SCAN+rVV10": 1.29, "CCSD(T) on a cluster": 1.72, "HSE06-D3(BJ)": 1.54, "rev-vdW-DF2": 1.3, "RPBE": 1.58, "ωB97M-V": 1.58}, {"member": "Cl", "note": "Its own record lists a doubt. Its layer is crowded, and the value includes that strain or its relief. ", "r²SCAN+rVV10": 0.95, "CCSD(T) on a cluster": 1.32, "HSE06-D3(BJ)": 1.03, "rev-vdW-DF2": 0.76, "RPBE": 1.21, "ωB97M-V on a cluster": 1.15}], "agreement": {"margin": 0.03, "all methods but CCSD(T) on a cluster and RPBE and ωB97M-V on a cluster": {"on_each_member's_sign": {"agree": 2, "disagree": 0}, "on_each_pair's_order": {"agree": 1, "disagree": 0}}, "all methods": {"on_each_member's_sign": {"agree": 2, "disagree": 0}, "on_each_pair's_order": {"agree": 1, "disagree": 0}}, "HSE06-D3(BJ) against r²SCAN+rVV10": {"on_each_member's_sign": {"agree": 2, "disagree": 0}, "on_each_pair's_order": {"agree": 1, "disagree": 0}, "mean_difference": 0.165, "mean_absolute_difference_as_percent_of_the_mean_size": 14.7, "mean_absolute_difference_in_changes_between_members_as_percent_of_their_mean_size": 50.0}, "rev-vdW-DF2 against r²SCAN+rVV10": {"on_each_member's_sign": {"agree": 2, "disagree": 0}, "on_each_pair's_order": {"agree": 1, "disagree": 0}, "mean_difference": -0.09, "mean_absolute_difference_as_percent_of_the_mean_size": 8.9, "mean_absolute_difference_in_changes_between_members_as_percent_of_their_mean_size": 58.8}, "CCSD(T) on a cluster against r²SCAN+rVV10": {"on_each_member's_sign": {"agree": 2, "disagree": 0}, "on_each_pair's_order": {"agree": 1, "disagree": 0}, "mean_difference": 0.4, "mean_absolute_difference_as_percent_of_the_mean_size": 35.7, "mean_absolute_difference_in_changes_between_members_as_percent_of_their_mean_size": 17.6}, "RPBE against r²SCAN+rVV10": {"on_each_member's_sign": {"agree": 2, "disagree": 0}, "on_each_pair's_order": {"agree": 1, "disagree": 0}, "mean_difference": 0.275, "mean_absolute_difference_as_percent_of_the_mean_size": 24.6, "mean_absolute_difference_in_changes_between_members_as_percent_of_their_mean_size": 8.8}}}, {"quantity": "the adsorption energy, in eV", "methods_and_checks": ["Plane-wave PAW DFT on slabs in the DFT code, with no zero-point terms. A learned potential proposed the structures, r²SCAN+rVV10 converged them, and any other method is a single point on those. Where 17 saddles from the same search were set against experiments, mostly for small molecules on silicon and metals, r²SCAN+rVV10's energy from the gas was off by 0.38 eV on average (70% of their mean size), and too low in 16. Against seven measured activation energies of eliminations from silanes, halodisilanes and germanes in the gas, r²SCAN+rVV10 with zero-point terms was off by 0.18 eV on average (8%), and missed our mark on the changes between like reactions (0.28 eV off, or about 100% of their mean size). On those molecules ωB97M-V (7%) and CCSD(T) (5%) met our marks. The highest step of one atom's removal didn't predict the measured activation energies of eight whole etches of Si and SiO₂, and missed our mark. Three of those, all by halogens or their atoms, had a stage for which no path to a stable product was found, and the other five were off by 0.8 eV on average (about 80%). RPBE has no dispersion term, so can put a state that dispersion binds, as it does a large adsorbed molecule, far too high. The methods' agreement is therefore also counted without it. A value “on a cluster” is a hybrid's on the slab, corrected to the named method on a cluster that is cut from it, and so isn't independent of that hybrid's."], "members": [{"member": "F", "note": "Its own record lists a doubt.", "r²SCAN+rVV10": -0.56, "CCSD(T) on a cluster": -0.5, "HSE06-D3(BJ)": -0.43, "rev-vdW-DF2": -0.46, "RPBE": -0.05, "ωB97M-V": -0.55}, {"member": "Cl", "note": "Its own record lists a doubt. Its layer is crowded, and the value includes that strain or its relief. ", "r²SCAN+rVV10": -0.28, "CCSD(T) on a cluster": -0.24, "HSE06-D3(BJ)": -0.29, "rev-vdW-DF2": -0.3, "RPBE": -0.14, "ωB97M-V on a cluster": -0.26}], "agreement": {"margin": 0.03, "all methods but CCSD(T) on a cluster and RPBE and ωB97M-V on a cluster": {"on_each_member's_sign": {"agree": 2, "disagree": 0}, "on_each_pair's_order": {"agree": 1, "disagree": 0}}, "all methods": {"on_each_member's_sign": {"agree": 2, "disagree": 0}, "on_each_pair's_order": {"agree": 0, "disagree": 1}}, "HSE06-D3(BJ) against r²SCAN+rVV10": {"on_each_member's_sign": {"agree": 2, "disagree": 0}, "on_each_pair's_order": {"agree": 1, "disagree": 0}, "mean_difference": 0.06, "mean_absolute_difference_as_percent_of_the_mean_size": 16.7, "mean_absolute_difference_in_changes_between_members_as_percent_of_their_mean_size": 50.0}, "rev-vdW-DF2 against r²SCAN+rVV10": {"on_each_member's_sign": {"agree": 2, "disagree": 0}, "on_each_pair's_order": {"agree": 1, "disagree": 0}, "mean_difference": 0.04, "mean_absolute_difference_as_percent_of_the_mean_size": 14.3, "mean_absolute_difference_in_changes_between_members_as_percent_of_their_mean_size": 42.9}, "CCSD(T) on a cluster against r²SCAN+rVV10": {"on_each_member's_sign": {"agree": 2, "disagree": 0}, "on_each_pair's_order": {"agree": 1, "disagree": 0}, "mean_difference": 0.05, "mean_absolute_difference_as_percent_of_the_mean_size": 11.9, "mean_absolute_difference_in_changes_between_members_as_percent_of_their_mean_size": 7.1}, "RPBE against r²SCAN+rVV10": {"on_each_member's_sign": {"agree": 2, "disagree": 0}, "on_each_pair's_order": {"agree": 0, "disagree": 1}, "mean_difference": 0.325, "mean_absolute_difference_as_percent_of_the_mean_size": 77.4, "mean_absolute_difference_in_changes_between_members_as_percent_of_their_mean_size": 132.1}}}, {"quantity": "the reaction energy, in eV", "methods_and_checks": ["Plane-wave PAW DFT on slabs in the DFT code, with no zero-point terms. A learned potential proposed the structures, r²SCAN+rVV10 converged them, and any other method is a single point on those. Where 17 saddles from the same search were set against experiments, mostly for small molecules on silicon and metals, r²SCAN+rVV10's energy from the gas was off by 0.38 eV on average (70% of their mean size), and too low in 16. Against seven measured activation energies of eliminations from silanes, halodisilanes and germanes in the gas, r²SCAN+rVV10 with zero-point terms was off by 0.18 eV on average (8%), and missed our mark on the changes between like reactions (0.28 eV off, or about 100% of their mean size). On those molecules ωB97M-V (7%) and CCSD(T) (5%) met our marks. The highest step of one atom's removal didn't predict the measured activation energies of eight whole etches of Si and SiO₂, and missed our mark. Three of those, all by halogens or their atoms, had a stage for which no path to a stable product was found, and the other five were off by 0.8 eV on average (about 80%). RPBE has no dispersion term, so can put a state that dispersion binds, as it does a large adsorbed molecule, far too high. The methods' agreement is therefore also counted without it. A value “on a cluster” is a hybrid's on the slab, corrected to the named method on a cluster that is cut from it, and so isn't independent of that hybrid's."], "members": [{"member": "F", "note": "Its own record lists a doubt.", "r²SCAN+rVV10": -0.11, "CCSD(T) on a cluster": 0.01, "HSE06-D3(BJ)": 0.13, "rev-vdW-DF2": 0.03, "RPBE": 0.34, "ωB97M-V": -0.07}, {"member": "Cl", "note": "Its own record lists a doubt. Its layer is crowded, and the value includes that strain or its relief. This value counts from a form of the surface 0.09 eV below the prepared one in r²SCAN+rVV10. ", "r²SCAN+rVV10": -0.64, "CCSD(T) on a cluster": -0.62, "HSE06-D3(BJ)": -0.57, "rev-vdW-DF2": -0.42, "RPBE": 0.18, "ωB97M-V on a cluster": -0.69}], "agreement": {"margin": 0.03, "all methods but CCSD(T) on a cluster and RPBE and ωB97M-V on a cluster": {"on_each_member's_sign": {"agree": 1, "disagree": 1}, "on_each_pair's_order": {"agree": 1, "disagree": 0}}, "all methods": {"on_each_member's_sign": {"agree": 0, "disagree": 2}, "on_each_pair's_order": {"agree": 1, "disagree": 0}}, "HSE06-D3(BJ) against r²SCAN+rVV10": {"on_each_member's_sign": {"agree": 1, "disagree": 1}, "on_each_pair's_order": {"agree": 1, "disagree": 0}, "mean_difference": 0.155, "mean_absolute_difference_as_percent_of_the_mean_size": 41.3, "mean_absolute_difference_in_changes_between_members_as_percent_of_their_mean_size": 32.1}, "rev-vdW-DF2 against r²SCAN+rVV10": {"on_each_member's_sign": {"agree": 1, "disagree": 0, "too_close_to_tell": 1}, "on_each_pair's_order": {"agree": 1, "disagree": 0}, "mean_difference": 0.18, "mean_absolute_difference_as_percent_of_the_mean_size": 48.0, "mean_absolute_difference_in_changes_between_members_as_percent_of_their_mean_size": 15.1}, "CCSD(T) on a cluster against r²SCAN+rVV10": {"on_each_member's_sign": {"agree": 1, "disagree": 0, "too_close_to_tell": 1}, "on_each_pair's_order": {"agree": 1, "disagree": 0}, "mean_difference": 0.07, "mean_absolute_difference_as_percent_of_the_mean_size": 18.7, "mean_absolute_difference_in_changes_between_members_as_percent_of_their_mean_size": 18.9}, "RPBE against r²SCAN+rVV10": {"on_each_member's_sign": {"agree": 0, "disagree": 2}, "on_each_pair's_order": {"agree": 1, "disagree": 0}, "mean_difference": 0.635, "mean_absolute_difference_as_percent_of_the_mean_size": 169.3, "mean_absolute_difference_in_changes_between_members_as_percent_of_their_mean_size": 69.8}}}]}